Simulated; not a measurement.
{"formula": "K2LaBiS4", "space_group": "P2/m", "property": "relaxed structure and formation energy", "method": {"name": "r²SCAN+rVV10", "program": "dft"}, "notes": ["A learned potential took the relaxation's first steps, and DFT finished it. No distortion of lower symmetry was looked for, except any that an order of spins or orbitals brings, so the crystal may be unstable against one.", "The values with spin–orbit coupling rest on a further run, with no atom moved. All the others leave it out. In our tests on four compounds of Pb, formation energies lay 0.12 eV per atom below measured enthalpies on average without the coupling, and 0.03 below with it.", "The hull is built from a list of measured and predicted phases of these elements, in the same method. Most of those were relaxed by a learned potential and then loosely by DFT, which in a few left the potential's cell as it was.", "Without spin–orbit coupling, which lowers free atoms of Tl, Pb, Bi and Po, the cohesive energy is too high.", "A label such as K1 counts that element's sites, in the structure's order.", "The formation energy is relative to bcc K, double hcp La, rhombohedral Bi and orthorhombic S₈.", "Our list of phases has no other structure of this formula, so none was compared.", "Without spin–orbit coupling, the gap in r²SCAN+rVV10 of a compound of Pb, Bi or Po can be far wider than the real one, as it is in PbTe and Bi₂Te₃.", "With spin–orbit coupling a gap in r²SCAN+rVV10 is usually too narrow, so it needn't be nearer the real one than the gap without."], "values": {"formation_energy_eV_per_atom": -1.579, "energy_above_hull_meV_per_atom": 0, "cohesive_energy_eV_per_atom": 4.19, "band_gap_eV": 2.4, "gap_is_direct": false, "least_direct_gap_eV": 2.54, "density_g_per_cm3": 4.15, "volume_Å3_per_atom": 27.72, "magnetic_order": "none", "formation_energy_with_spin_orbit_eV_per_atom": -1.534, "band_gap_with_spin_orbit_eV": 1.95, "least_direct_gap_with_spin_orbit_eV": 2.04, "dimensions_of_bonding": 3, "is_polar": false, "nearest_neighbours_Å": {"Bi–S": 2.85, "La–S": 2.89, "K–S": 3.18}, "neighbours": {"K1": "6 S (4 at 3.21 and 2 at 3.22 Å) [KS₆ octahedron, angles 82 to 98°]", "K2": "6 S (2 at 3.18 and 4 at 3.19 Å) [KS₆ octahedron, angles 81 to 99°]", "La": "6 S (4 at 2.89 and 2 at 2.90 Å) [LaS₆ octahedron, angles 86 to 94°]", "Bi": "6 S (2 at 2.85 and 4 at 2.87 Å) [BiS₆ octahedron, angles 86 to 94°]", "S1": "1 Bi at 2.85 Å, 2 La at 2.89 Å and 3 K (2 at 3.19 and 1 at 3.22 Å)", "S2": "2 Bi at 2.87 Å, 1 La at 2.90 Å and 3 K (1 at 3.18 and 2 at 3.21 Å)"}, "lowest_mixture_of_other_formulas": [{"formula": "KBiS2", "space_group": "R-3m", "share_of_atoms": 0.5, "formation_energy_eV_per_atom": -0.952, "structure_is_from": "the Materials Project"}, {"formula": "KLaS2", "space_group": "R-3m", "share_of_atoms": 0.5, "formation_energy_eV_per_atom": -2.205, "structure_is_from": "the Materials Project"}], "energy_above_that_mixture_meV_per_atom": -1}, "structure": {"cell": {"a": 7.253, "b": 4.194, "c": 7.68, "beta": 108.34}, "sites": [["K", "1a", 0, 0, 0], ["K", "1e", 0.5, 0.5, 0], ["La", "1f", 0, 0.5, 0.5], ["Bi", "1g", 0.5, 0, 0.5], ["S", "2m", 0.2419, 0, 0.7133], ["S", "2n", 0.2661, 0.5, 0.2868]], "relaxed_in": "r²SCAN+rVV10", "before_relaxation": {"source": "a calculated one from the Alexandria database", "space_group": "P2/m", "cell": {"a": 7.305, "b": 4.235, "c": 7.793, "beta": 108.25}, "sites": [["K", "1a", 0, 0, 0], ["K", "1e", 0.5, 0.5, 0], ["La", "1f", 0, 0.5, 0.5], ["Bi", "1g", 0.5, 0, 0.5], ["S", "2m", 0.2392, 0, 0.7093], ["S", "2n", 0.2662, 0.5, 0.2902]]}}, "notes_on_the_results": {"notes": ["Through its 6 S, La shares edges with 2 La and 4 Bi. Through its 6 S, Bi shares edges with 4 La and 2 Bi. That count leaves out K.", "No moments survive from a start with parallel spins.", "The band gap is indirect, from the zone-boundary point k = (0, 0.5, 0.5) to the zone-boundary point k = (0, 0, 0.5). The least direct gap lies at the zone-boundary point k = (0.5, 0, 0). Here k is in the reciprocal axes of the conventional cell."], "on_the_method": {"known_error": "On compounds with a large volume per atom in our tests, it missed measured formation enthalpies by 0.06 eV per atom and volumes by 1.7% on average. Its competing phases and elements may have used any of our builds. Put on one zero, their energies agreed within 0.13 meV per atom in nine of ten, but about one magnetic run in fifty ended in another state."}}, "run_times": {"relaxation_and_ground_state": ["The learned potential PET-MAD, first guess at the structure, which DFT may not use (8 atoms): 10 s on 4 vCPUs (Intel Xeon).", "r²SCAN+rVV10 single point, 3 runs (8 atoms): from 4 s (32 k-points) to 14 s (48 k-points, spin-polarised) on 4 vCPUs, summing to 26 s.", "r²SCAN+rVV10 relaxation (8 atoms, 48 k-points, 5 steps): 19 s on 4 vCPUs (Intel Xeon).", "r²SCAN+rVV10 single point with band energies (8 atoms, 48 k-points, bands at 113 k-points): 6 s on 16 vCPUs (AMD EPYC).", "r²SCAN+rVV10 single point with band energies (8 atoms, 48 k-points, bands at 54 k-points): 25 s on 4 vCPUs (Intel Xeon).", "r²SCAN+rVV10+SOC single point with band energies, 2 runs (8 atoms, 32 k-points): 5 s (with a search for the band edges over many further k-points) and 11 s (bands at 12 k-points) on 16 vCPUs.", "Together these used 11 vCPU-minutes."]}}